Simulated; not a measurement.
{"step": "SiHN(CH3)2* → SiN(CH3)2* + H*", "face": "TiSi(210)", "about": "Part of a network of reactions for the thermal atomic layer deposition of TiSi on itself. The slab was cut from the crystal at rev-vdW-DF2's lattice (a = 6.520, b = 3.632, c = 4.994 Å), and is 8.2 Å thick, with its lowest 56% of atoms held and Si outermost. In rev-vdW-DF2 it had the lowest surface energy of 38 endings of 9 low-index faces that aren't polar, each in its smallest cell, at chemical potentials midway between those of the film's equilibria with its two neighbouring solids. In rev-vdW-DF2's tests of this slab with Cl, CO and an adatom, a finer k-mesh than the energies' moved an energy of adsorption by up to 0.005 eV (0.3%), a wider cell (where the site was the same) by 0.006 eV (0.4%), and more held layers by 0.03 eV (1.6%), where the percentages are of those energies' mean size.", "method": "Plane-wave PAW DFT in our DFT code. rev-vdW-DF2 made the structures and vibrations, from starts that learned potentials proposed, and r²SCAN+rVV10, optB88-vdW and RPBE are single points on those structures. optB88-vdW is close kin to rev-vdW-DF2, so their agreement shows little, and RPBE has no dispersion, so it binds large fragments too weakly. A star marks what is adsorbed. Each fragment is alone in its cell on a clean face, where a film that grows is crowded and rough. Energies are electronic, with no zero-point energy unless they say so. The slab is Ti32Si32, with its lowest 36 atoms held, in a cell of 0.97 nm² by 25 Å, with a dipole correction. Its k-mesh is 2×2 shifted for structures and 3×3 shifted for energies, which are extrapolated from a Gaussian smearing of 0.2 eV. Each energy had a search for lower electronic states. rev-vdW-DF2's also tested for a magnet, and the other methods have spin only where it found one. Wavenumbers are with the slab held still, so by the reduced mass the stretch of a bond to one of its atoms is too low, by up to about half where that atom is much the lighter. Reactants and products are each at their lowest found, and apart, from runs that aren't among those timed here. Atoms count as bonded within 1.22 times the sum of their covalent radii plus 0.1 Å, and hollows of different stacking aren't told apart.", "search": "The learned potential PET-MAD began 18 scans and 40 guesses with the bonds half made, and refined the lowest, which it also tried at 24 other places. Another learned potential climbed from 32 copies of the lowest tops. DFT tried 2 of the lowest paths, and a lower one may exist. Moves between sites and conformers are taken to be faster than the step. One calculator jumped between all these structures, which is the likely cause of any warning on its trajectory's energy.", "known_errors": ["Against 15 barriers of small molecules on Ru, Rh, Ir and NiAl, derived from measurements (three are those of functionals that match molecular beams, one of them RPBE), the mean absolute error was 0.41 eV (46% of the mean size) in rev-vdW-DF2, 0.50 (55%) in r²SCAN+rVV10, 0.35 (39%) in optB88-vdW and 0.16 (18%) in RPBE. On average rev-vdW-DF2 put the 7 from the gas 0.56 eV (77%) too low, the 5 splittings on the surface 0.29 eV (31%) too low and the 3 recombinations 0.28 eV (22%) too high. In rev-vdW-DF2, 29 differences between them of over 0.2 eV (0.87 on average) were 58% off, and 86% had the right sign. So rev-vdW-DF2 missed our pass mark (0.2 eV and 25%, with differences under 50% off and 85% right in sign). RPBE met it. Trends between faces are barely tested. No measured case had a halogen, a precursor or a large ligand, or was on Mo or a silicide.", "A random 162 steps were searched again on PET-MAD alone, about three times as hard and from another seed. In rev-vdW-DF2 its top was over 0.1 eV lower (about 14% of a typical barrier) in 24, and that much higher in 11. Only 10 of the lower ones were converged saddles that lead to the products, and those were at most 0.5 eV lower.", "As a test of the program alone, VASP made r²SCAN+rVV10 single points on the same structures for 1099 steps of smaller fragments without spin. Its barriers differed from our DFT code's by a mean 0.004 eV (0.6% of their mean size), and by at most 0.03."], "outcome": "The top is a saddle that was converged on DFT's forces, with a negative curvature along its mode. DFT relaxations from its two sides gave the structures before and after it. Those could stop at 0.05 eV/Å, so either may be a shelf and no true minimum.", "top_above_the_reactants_eV": {"rev-vdW-DF2": 0.51, "r²SCAN+rVV10": 0.61, "optB88-vdW": 0.56, "RPBE": 0.61, "range": "0.10 eV, 17% of their mean size (0.10 eV without RPBE)"}, "reaction_energy_eV": {"rev-vdW-DF2": 0.14, "r²SCAN+rVV10": 0.21, "optB88-vdW": 0.18, "RPBE": 0.26, "range": "0.12 eV, 61% of their mean size (0.07 eV without RPBE)", "signs": "agree"}, "rates": {"about": "By transition-state theory, at kT/h over the highest in free energy of the top and the two sides, with no tunnelling, diffusion or count of equivalent paths. Where two fragments meet, a constant is per site, and is to be multiplied by both coverages. The adsorbate's atoms vibrate harmonically on a rigid slab, with imaginary modes and those under 50 cm⁻¹ raised to that, which understates the entropy of what is loosely bound.", "°C": [200, 300, 400], "forward": {"rev-vdW-DF2_zero_point_change_to_the_top_eV": -0.09, "rev-vdW-DF2_prefactor_over_the_top_at_300_°C_per_s": "8.7e+12", "log10_rate_constant_per_s": {"rev-vdW-DF2": [8.4, 9.2, 9.8], "r²SCAN+rVV10": [7.3, 8.3, 9.1], "optB88-vdW": [7.8, 8.8, 9.5], "RPBE": [7.3, 8.4, 9.1], "range": [1.1, 0.9, 0.7], "range_without_RPBE": [1.1, 0.9, 0.7]}}, "backward": {"rev-vdW-DF2_zero_point_change_to_the_top_eV": -0.06, "rev-vdW-DF2_prefactor_over_the_top_at_300_°C_per_s": "1.1e+13", "log10_rate_constant_per_s": {"rev-vdW-DF2": [9.7, 10.4, 10.8], "r²SCAN+rVV10": [9.4, 10.1, 10.6], "optB88-vdW": [9.6, 10.3, 10.7], "RPBE": [9.9, 10.5, 11.0], "range": [0.5, 0.4, 0.4], "range_without_RPBE": [0.3, 0.3, 0.2]}}}, "in_rev-vdW-DF2": {"apart": {"SiHN(CH3)2*": "N to 1 Ti; Si to 1 Si and 2 Ti", "SiN(CH3)2*": "N to 1 Ti; Si to 1 Si and 2 Ti", "H*": "H to 1 Si and 2 Ti"}, "along_the_path": {"before": {"eV_against_the_top_on_the_structures_mesh": -0.32, "parting_Si10–H11_Å": 1.59, "bonded": "N to 1 Ti; Si to 1 Si and 2 Ti; H to 1 Ti"}, "top": {"eV_against_the_top_on_the_structures_mesh": 0.0, "parting_Si10–H11_Å": 2.04, "bonded": "N to 1 Ti; Si to 1 Si and 2 Ti; H to 1 Ti"}, "after": {"eV_against_the_top_on_the_structures_mesh": -0.23, "parting_Si10–H11_Å": 2.78, "bonded": "N to 1 Ti; Si to 1 Si and 2 Ti; H to 1 Si and 2 Ti"}}, "at_the_top": {"bonds_to_the_slab_Å": {"N5–Ti(s)": [2.17], "Si10–Si(s)": [2.39], "Si10–Ti(s)": [2.61, 2.81], "H11–Ti(s)": [1.85]}, "own_bonds_Å": {"C1–N5": 1.49, "N5–C6": 1.48, "N5–Si10": 1.88}, "bader_charge_e": -0.59, "bader_charges_e": {"C1": 0.28, "N5": -1.37, "C6": 0.29, "Si10": 0.52}, "work_function_eV": {"clean": 4.59, "with_it": 4.06}, "d_band_centre_of_the_bonded_atoms_when_clean_eV": 1.05, "largest_move_of_a_slab_atom_Å": 0.18, "wavenumbers_cm-1": "764i 97 116 140 187 204 234 239 268 317 343 410 434 532 894 1007 1069 1092 1126 1202 1326 1380 1406 1421 1426 1440 1443 2900 2905 2968 2971 3020 3024", "structure_Å": "C1 0.00 0.00 2.72; H2 0.32 0.94 2.25; H3 -1.10 0.00 2.80; H4 0.44 -0.06 3.73; N5 0.42 -1.16 1.90; C6 -0.05 -2.39 2.57; H7 -1.15 -2.42 2.57; H8 0.31 -2.42 3.62; H9 0.32 -3.29 2.05; Si10 2.27 -1.20 1.56; H11 2.42 -3.07 0.74; Ti(s) 0.14 -0.82 -0.23; Ti(s) 2.98 -2.15 -0.76; Si(s) 2.32 0.62 0.01"}}, "run_times": ["a search for a fragment's poses with the learned potential PET-MAD (75 atoms): 364 s on 16 vCPUs (AMD EPYC).", "a search for a step's saddles with the learned potential PET-MAD (75 atoms): 480 s on 16 vCPUs (AMD EPYC).", "rev-vdW-DF2 search for a saddle and its ends in our DFT code, with the learned potential PET-MAD choosing the steps (75 atoms): 674 s on 16 vCPUs (Intel Xeon).", "rev-vdW-DF2 relaxation of a slab in our DFT code (64 atoms): 52 s on 16 vCPUs (Intel Xeon).", "rev-vdW-DF2 single point on a slab in our DFT code, with a search for lower electronic states, 3 runs (64 to 75 atoms): 60 to 249 s each on 16 vCPUs (AMD EPYC, Intel Xeon).", "r²SCAN+rVV10 single point on a slab in our DFT code, with a search for lower electronic states, 2 runs (64 to 75 atoms): 90 to 346 s each on 16 vCPUs (AMD EPYC, Intel Xeon).", "optB88-vdW single point on a slab in our DFT code, with a search for lower electronic states, 2 runs (64 to 75 atoms): 25 to 72 s each on 16 vCPUs (AMD EPYC, Intel Xeon).", "RPBE single point on a slab in our DFT code, with a search for lower electronic states, 2 runs (64 to 75 atoms): 32 to 47 s each on 16 vCPUs (Intel Xeon).", "searches for saddles and their ends with a learned potential, and not DFT (75 atoms): 23 s on one shared H100.", "rev-vdW-DF2 force constants of an adsorbate by finite differences in our DFT code, 2 runs (75 atoms): 584 to 676 s each on 16 vCPUs (AMD EPYC, Intel Xeon)."]}